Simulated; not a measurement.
{"formula": "Ca2Ni7", "space_group": "R-3m", "property": "surface energy and work function", "of": {"face": "(0 1 -1 2)", "terminations": ["CaNi2, with 2 Ni at 0.28 Å beneath it as cut", "Ni, with 2 Ni at 0.23 Å beneath it as cut"]}, "method": {"name": "r²SCAN on a slab", "program": "dft", "known_error": "In our r²SCAN tests on four faces of Fe and Ni, work functions were 0.25 to 1.0 eV too low, and Fe's mean surface energy matched measurement; other magnets' are untested."}, "notes": ["The slab was started in the crystal's magnetic order, and no other was tried at the face.", "The surface stress is rough: in our test on one face of a metal, it went from 0.8 to 1.9 N/m with the mesh and the thickness.", "The moments are sizes, for each element's outermost atoms, however deep those lie. Each is within a sphere whose radius is about 0.4 of its atom's shortest bond, so a change in that bond at the face changes the value by that alone.", "The cut breaks 34.8 Ca–Ni (2.84 to 3.20 Å), 24.9 Ni–Ni (2.38 to 2.85 Å) and 3.3 Ca–Ca (3.14 Å) bonds per nm², for the two new faces together.", "The slab's two sides differ, so its energy and stress are their means, and any pair of numbers is in the order of the terminations.", "The slab is bare and stoichiometric. A learned potential (PET-OMat) chose its cut and starting positions, from which r²SCAN relaxed it, with its middle held. A reconstruction may have been missed, and no other thickness was tried.", "The remaining notes are on the crystal's structure and ground state.", "r²SCAN can give a metal moments that are too large, or that the real one lacks, and can choose the wrong order."], "caution": "The crystal's structure or ground state is in some doubt; see the notes after the results.", "structure": {"cell": {"a": 4.935, "c": 35.652}, "sites": [["Ca", "6c", 0, 0, 0.352], ["Ca", "6c", 0, 0, 0.4488], ["Ni", "3a", 0, 0, 0], ["Ni", "6c", 0, 0, 0.1122], ["Ni", "6c", 0, 0, 0.2217], ["Ni", "9d", 0.5, 0, 0.5], ["Ni", "18h", 0.1659, 0.8341, 0.9419]], "relaxed_in": "r²SCAN", "starting_structure": "a calculated one from the Materials Project", "slab": {"atoms": 54, "thickness_A": 12.5, "surface_cell": {"a": 4.93, "b": 12.22, "gamma": 90.0}}}, "values": {"mean_surface_energy_J_per_m2": 1.62, "work_function_eV": [3.4, 3.98], "mean_tensile_surface_stress_averaged_over_directions_N_per_m": 1.7, "outer_atoms_move_out_from_slab_middle_A": [{"Ca": 0.39, "Ni": -0.13}, {"Ni": -0.24}], "moment_within_spheres_of_topmost_atoms_μB": [{"Ni": 0.58}, {"Ni": 0.86}], "their_moment_within_spheres_in_the_crystal_μB": [{"Ni": 0.47}, {"Ni": 0.52}]}, "ground_state": {"method": "r²SCAN", "program": "dft", "energy_above_hull_meV_per_atom": 0, "magnetic_order": "ferromagnetic", "kind_of_order_is_decided_in_this_method": false}, "notes_on_the_results": {"notes": ["The remaining notes are on the crystal's structure and ground state.", "The magnetic order is undecided, since the lowest states are too close to rank with confidence."]}, "run_times": {"this_property": ["The learned potential PET-OMat, first guess at the structure, which DFT may not use (18 atoms): 9 s on 4 vCPUs (Intel Xeon).", "The learned potential PET-OMat, screening and relaxations of candidate slabs, 3 runs (at most 96 atoms): from 56 s (1 face) to 3.6 min (13 faces) on 16 vCPUs (AMD EPYC), summing to 5.5 min.", "r²SCAN relaxation in a fixed cell, 2 runs (spin-polarised, cell with vacuum, 4 steps): 42 s (18 atoms, 64 k-points) and 73 s (36 atoms, 40 k-points) on 16 vCPUs (AMD EPYC).", "r²SCAN single point (18 atoms, 121 k-points, spin-polarised, cell with vacuum): 97 s on 4 vCPUs (Intel Xeon 6975P-C).", "r²SCAN single point, 4 runs (spin-polarised): from 60 s (18 atoms, 726 k-points) to 5.7 min (36 atoms, 462 k-points) on 16 vCPUs (AMD EPYC), summing to 11 min.", "r²SCAN relaxation in a fixed cell, 3 runs (54 atoms, 24 k-points, spin-polarised, cell with vacuum): from 4.7 min (4 steps) to 8.5 min (5 steps) on 16 vCPUs (AMD EPYC), summing to 20 min.", "r²SCAN single point, 4 runs (spin-polarised): from 3.1 min (18 atoms, 880 k-points) to 9.1 min (54 atoms, 55 k-points, cell with vacuum) on 16 vCPUs (AMD EPYC), summing to 28 min.", "Together these used 18 vCPU-hours.", "These runs were for 5 cuts of its faces together."]}}